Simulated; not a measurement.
{"material": "amorphous Mg₁O₀.₆₁N₀.₂₆ on monolayer WSe₂", "family": "amorphous insulators on monolayer channels", "design": {"channel": "WSe2", "host": "Mg", "guest": null, "share": 0.3, "nitrogen": 0.3}, "what": "one periodic stack of amorphous Mg₁O₀.₆₁N₀.₂₆ and monolayer WSe₂, with two interfaces", "formula": "Mg88W12H8N24O56Se24", "method": "A stack is periodic, with one perfect trigonal prismatic sheet of 12 formula units between the two faces of a film of the insulator. The film was melted and quenched alone by the learned potential PET-MAD, with every mass set to 25 u, and four hydrogens on each face, which extra anions balance (two H₂O in an oxide). Restraints kept it within 21 Å, the anions apart, and each hydrogen on an anion near its face. That potential, with D3's dispersion, laid the sheet on the film and set the stack's height. Then r²SCAN+rVV10 relaxed its atoms for up to about eight steps at Γ, and r²SCAN at one other k-point lined up the sheet and the film's middle by the potentials at their atoms. The insulator's edges are medians over 6 cells of the glass alone, which PET-MAD quenched and r²SCAN relaxed. They are from PBE0 with 1/ε∞ of exact exchange, in one snapshot of PET-MAD's zero-point and 300 K vibrations. The sheet is cut from the 2H crystal, as r²SCAN+rVV10 relaxes that. Its edges are the free sheet's in HSE06, each moved as spin–orbit coupling moves r²SCAN's. The code is our DFT code, but for the crystal, the spin–orbit shifts and the glass's ε∞, which are VASP's.", "check_against_measurements": {"summary": "This method failed its check, against 20 barriers for holes by photoemission on MoS₂ and WS₂ of one or more layers. A change of insulator was 1.31 eV off (root mean square), where 0.5 was allowed and predicting no change gives 1.28. The values were 1.0 eV off, and the worst, one each of TiO₂ and ZnO, 2.5 eV. Three changes of channel on silica were 0.95 eV off, against 0.57. Six conduction edges by internal photoemission were from 0.4 eV too low to 1.4 eV too high. These figures are from before hydrogen was tethered to the anions in the melt. The channel's gap, which the barrier for electrons subtracts, is unchecked, as are the density, the permittivity and the bonds.", "properties": {}}, "caveats": ["The barriers rest on the dipoles of the film's faces, which the potential and the assumed amount of hydrogen set, and the standard errors leave that out. The potential feels no long-range field, and nothing keeps a film unpolarised. So a stack's barriers are for the film's middle, between faces whose own can differ by 2 eV. An insulator that is grown on a sheet may meet it quite differently, and its screening of the sheet's gap isn't included.", "A stack has a gap if r²SCAN gives it over 0.3 eV at its one k-point. The others are averaged in, and the mean is unsound if they are the majority.", "By our own rule, a cell is partly crystallised if its cations' strongest Bragg peak is over half a perfect crystal's. Glassy ones have 0.15 to 0.4 of it, and some lie between.", "The hybrid's gaps of these glasses can miss those of real films by about 2 eV either way. Silica's is 9.9 eV against a measured 8.9 (Afanas'ev and Stesmans, 2000).", "The quick quench leaves defects in some films, such as molecules of water, or silicon with under four anions."], "this_stack": {"electron_barrier_ev": 1.68, "hole_barrier_ev": -0.189, "r2scan_gap_at_one_k_point_ev": 0.541}, "mean_of_all_stacks": {"electron_barrier_ev": 1.495, "hole_barrier_ev": -0.004, "percent_with_a_gap": 75.0}, "partly_crystallised": false, "strongest_bragg_peak_of_the_cations": 0.15, "closest_pair_across_without_hydrogen": {"atoms": "Se–Mg", "angstrom": 2.61}, "hydrogens_on_no_anion": 0, "oxygens_with_two_or_more_hydrogens": 0, "quench_ps": 15.6, "structure_from_learned_potential": {"lattice_angstrom": [[11.424, 0.0, 0.0], [-5.712, 9.894, 0.0], [0.0, 0.0, 26.434]], "sites_fractional": [["W", 0.1769, 0.6645, 0.0575], ["Se", 0.8445, 0.333, 0.9927], ["Se", 0.8442, 0.3323, 0.1189], ["W", 0.3452, 0.9995, 0.058], ["Se", 0.0122, 0.6667, 0.9937], ["Se", 0.0113, 0.6685, 0.1185], ["W", 0.1777, 0.1678, 0.0574], ["Se", 0.8439, 0.8317, 0.9932], ["Se", 0.8454, 0.8332, 0.1191], ["W", 0.3426, 0.4987, 0.0577], ["Se", 0.0126, 0.1665, 0.9932], ["Se", 0.0095, 0.1662, 0.1194], ["W", 0.5086, 0.8299, 0.057], ["Se", 0.1787, 0.4999, 0.9937], ["Se", 0.1745, 0.4976, 0.1203], ["W", 0.5114, 0.335, 0.0583], ["Se", 0.1799, 0.0015, 0.9954], ["Se", 0.176, 0.9997, 0.1203], ["W", 0.6779, 0.6662, 0.057], ["Se", 0.3453, 0.3339, 0.9949], ["Se", 0.3432, 0.3327, 0.121], ["W", 0.8459, 0.9991, 0.0559], ["Se", 0.5088, 0.6635, 0.9948], ["Se", 0.5112, 0.6658, 0.1203], ["W", 0.6781, 0.1672, 0.0562], ["Se", 0.342, 0.8298, 0.9957], ["Se", 0.3442, 0.832, 0.1207], ["W", 0.8445, 0.4999, 0.0563], ["Se", 0.5108, 0.1695, 0.996], ["Se", 0.5132, 0.1672, 0.12], ["W", 0.0109, 0.8336, 0.0562], ["Se", 0.6766, 0.4996, 0.9943], ["Se", 0.68, 0.5015, 0.1202], ["W", 0.0112, 0.3329, 0.056], ["Se", 0.6754, 0.997, 0.9935], ["Se", 0.6777, 0.9985, 0.1172], ["Mg", 0.7051, 0.4781, 0.8104], ["Mg", 0.4454, 0.6618, 0.4273], ["Mg", 0.1466, 0.3099, 0.7472], ["O", 0.8234, 0.6896, 0.6716], ["O", 0.2788, 0.5046, 0.4587], ["N", 0.7051, 0.1276, 0.2505], ["N", 0.6578, 0.742, 0.8745], ["Mg", 0.9108, 0.1392, 0.2684], ["Mg", 0.7826, 0.9395, 0.6009], ["O", 0.4666, 0.3713, 0.3191], ["O", 0.3824, 0.5873, 0.5674], ["O", 0.7429, 0.3621, 0.3066], ["O", 0.3144, 0.4405, 0.8665], ["Mg", 0.868, 0.3262, 0.8753], ["Mg", 0.4073, 0.4496, 0.486], ["O", 0.0294, 0.6249, 0.7473], ["O", 0.0337, 0.8286, 0.2566], ["Mg", 0.8592, 0.8204, 0.8471], ["Mg", 0.701, 0.4712, 0.6652], ["O", 0.9434, 0.1383, 0.4552], ["N", 0.5045, 0.89, 0.8094], ["O", 0.0106, 0.6159, 0.3238], ["Mg", 0.4331, 0.5024, 0.7357], ["Mg", 0.0227, 0.1618, 0.6213], ["Mg", 0.8636, 0.6312, 0.7352], ["Mg", 0.0742, 0.677, 0.2484], ["O", 0.2793, 0.2577, 0.4894], ["Mg", 0.6157, 0.4331, 0.4494], ["O", 0.5366, 0.4883, 0.655], ["O", 0.9657, 0.7851, 0.3862], ["Mg", 0.1837, 0.3949, 0.2883], ["Mg", 0.6698, 0.9272, 0.8528], ["O", 0.5365, 0.5052, 0.7944], ["N", 0.7318, 0.4196, 0.7341], ["Mg", 0.1238, 0.1678, 0.4453], ["O", 0.7707, 0.5218, 0.4043], ["N", 0.3124, 0.5798, 0.3388], ["Mg", 0.6911, 0.3813, 0.5522], ["Mg", 0.1282, 0.0171, 0.8114], ["Mg", 0.2391, 0.4686, 0.6128], ["Mg", 0.2046, 0.7163, 0.6096], ["Mg", 0.9858, 0.892, 0.669], ["Mg", 0.3738, 0.3041, 0.6578], ["Mg", 0.9139, 0.6704, 0.6079], ["N", 0.5228, 0.5341, 0.4134], ["O", 0.5686, 0.3896, 0.8695], ["Mg", 0.5825, 0.2028, 0.2844], ["Mg", 0.9855, 0.8152, 0.4616], ["O", 0.8384, 0.9494, 0.2335], ["Mg", 0.1629, 0.258, 0.8632], ["Mg", 0.4569, 0.8575, 0.3539], ["O", 0.1101, 0.5685, 0.5573], ["O", 0.8073, 0.8319, 0.46], ["N", 0.1043, 0.8242, 0.6323], ["O", 0.6567, 0.7428, 0.5924], ["O", 0.8964, 0.2393, 0.6152], ["Mg", 0.9257, 0.4182, 0.3325], ["Mg", 0.6832, 0.9604, 0.218], ["N", 0.0593, 0.8566, 0.8627], ["Mg", 0.0301, 0.6664, 0.8265], ["Mg", 0.7686, 0.1857, 0.5548], ["N", 0.4451, 0.1374, 0.7828], ["Mg", 0.5063, 0.5368, 0.8664], ["O", 0.4128, 0.7698, 0.4894], ["O", 0.4786, 0.249, 0.4241], ["Mg", 0.2497, 0.011, 0.8954], ["Mg", 0.8767, 0.2756, 0.4473], ["N", 0.2775, 0.7867, 0.268], ["Mg", 0.9692, 0.6027, 0.4015], ["Mg", 0.6548, 0.9276, 0.7501], ["O", 0.6017, 0.1887, 0.5746], ["Mg", 0.0783, 0.9035, 0.5597], ["O", 0.995, 0.4269, 0.3999], ["O", 0.9903, 0.3408, 0.281], ["N", 0.8612, 0.032, 0.337], ["N", 0.9278, 0.7252, 0.5339], ["Mg", 0.2153, 0.1851, 0.5554], ["Mg", 0.6546, 0.6983, 0.6666], ["Mg", 0.6662, 0.463, 0.3392], ["O", 0.2549, 0.5107, 0.762], ["Mg", 0.5938, 0.2249, 0.7311], ["Mg", 0.4154, 0.2863, 0.8174], ["O", 0.0284, 0.32, 0.8586], ["O", 0.7406, 0.1425, 0.8529], ["Mg", 0.9197, 0.7307, 0.3165], ["O", 0.3084, 0.7892, 0.7207], ["Mg", 0.2034, 0.6822, 0.3361], ["O", 0.1441, 0.5414, 0.6514], ["O", 0.0898, 0.6978, 0.4585], ["Mg", 0.2864, 0.8208, 0.4555], ["Mg", 0.4697, 0.9597, 0.2607], ["N", 0.4149, 0.9987, 0.8968], ["O", 0.7098, 0.1255, 0.4156], ["Mg", 0.2986, 0.1199, 0.7302], ["O", 0.9485, 0.2802, 0.7427], ["Mg", 0.2611, 0.5948, 0.515], ["Mg", 0.5117, 0.7974, 0.5596], ["N", 0.4003, 0.1038, 0.2482], ["Mg", 0.0153, 0.9755, 0.2297], ["N", 0.541, 0.7227, 0.7214], ["Mg", 0.4664, 0.8326, 0.6739], ["N", 0.8021, 0.9377, 0.797], ["Mg", 0.3725, 0.6771, 0.2644], ["Mg", 0.1912, 0.4944, 0.8403], ["Mg", 0.7384, 0.8524, 0.2986], ["Mg", 0.3362, 0.1213, 0.4756], ["O", 0.837, 0.3598, 0.5105], ["Mg", 0.9766, 0.5751, 0.5126], ["Mg", 0.3205, 0.2084, 0.2842], ["O", 0.5265, 0.0494, 0.3352], ["Mg", 0.1643, 0.921, 0.3852], ["Mg", 0.2302, 0.9378, 0.2778], ["Mg", 0.5483, 0.0908, 0.8397], ["Mg", 0.5356, 0.1222, 0.4066], ["Mg", 0.1434, 0.8078, 0.7126], ["Mg", 0.9712, 0.4361, 0.6093], ["O", 0.0742, 0.1576, 0.7949], ["Mg", 0.452, 0.022, 0.5446], ["O", 0.003, 0.0332, 0.5622], ["O", 0.5822, 0.8493, 0.4023], ["Mg", 0.4348, 0.9667, 0.7547], ["O", 0.8166, 0.6764, 0.798], ["Mg", 0.7188, 0.0976, 0.3369], ["N", 0.6144, 0.0514, 0.7035], ["Mg", 0.8274, 0.1556, 0.6855], ["O", 0.1486, 0.0003, 0.449], ["Mg", 0.7995, 0.9879, 0.4093], ["Mg", 0.1645, 0.5842, 0.7207], ["Mg", 0.3888, 0.7111, 0.7736], ["O", 0.4118, 0.1465, 0.6667], ["Mg", 0.0694, 0.109, 0.3376], ["Mg", 0.6622, 0.7091, 0.7864], ["N", 0.5923, 0.4836, 0.5237], ["Mg", 0.359, 0.8228, 0.8635], ["Mg", 0.8346, 0.3309, 0.2418], ["O", 0.285, 0.8372, 0.3824], ["Mg", 0.7397, 0.6876, 0.4024], ["N", 0.8874, 0.0057, 0.6701], ["O", 0.1862, 0.2707, 0.3796], ["O", 0.5583, 0.8336, 0.2725], ["O", 0.875, 0.469, 0.8344], ["O", 0.2565, 0.1573, 0.8594], ["O", 0.2048, 0.6674, 0.8384], ["Mg", 0.9511, 0.0081, 0.745], ["Mg", 0.5493, 0.0907, 0.6382], ["Mg", 0.9034, 0.161, 0.811], ["Mg", 0.3838, 0.3267, 0.3883], ["Mg", 0.5217, 0.54, 0.5842], ["N", 0.1284, 0.1807, 0.2595], ["Mg", 0.8712, 0.9983, 0.506], ["Mg", 0.583, 0.9494, 0.4675], ["N", 0.1039, 0.9528, 0.7363], ["N", 0.2222, 0.289, 0.6163], ["O", 0.315, 0.3023, 0.7295], ["O", 0.2801, 0.0467, 0.5532], ["O", 0.7156, 0.6722, 0.3234], ["Mg", 0.289, 0.9887, 0.624], ["Mg", 0.4879, 0.5577, 0.3361], ["N", 0.4095, 0.8873, 0.6067], ["O", 0.3239, 0.4998, 0.2372], ["Mg", 0.1784, 0.4396, 0.3973], ["Mg", 0.74, 0.6914, 0.5217], ["O", 0.9206, 0.5183, 0.2178], ["O", 0.819, 0.4735, 0.6106], ["O", 0.4379, 0.0134, 0.4703], ["Mg", 0.893, 0.4145, 0.7625], ["O", 0.2038, 0.0467, 0.3305], ["N", 0.6964, 0.9835, 0.5365], ["H", 0.1425, 0.2322, 0.2262], ["H", 0.3324, 0.4707, 0.2041], ["H", 0.4051, 0.121, 0.2103], ["H", 0.8674, 0.5413, 0.1963], ["H", 0.4613, 0.0069, 0.9302], ["H", 0.6559, 0.7298, 0.9128], ["H", 0.5709, 0.3449, 0.9], ["H", 0.0344, 0.823, 0.8993]]}, "structure_after_r2scan": {"lattice_angstrom": [[11.424, 0.0, 0.0], [-5.712, 9.894, 0.0], [0.0, 0.0, 26.434]], "sites_fractional": [["W", 0.2011, 0.6686, 0.0575], ["Se", 0.8681, 0.3369, 0.9923], ["Se", 0.8676, 0.3349, 0.1189], ["W", 0.3714, 0.0036, 0.058], ["Se", 0.0361, 0.669, 0.9929], ["Se", 0.0354, 0.6716, 0.1193], ["W", 0.2022, 0.1717, 0.0572], ["Se", 0.8675, 0.8343, 0.9922], ["Se", 0.8697, 0.8371, 0.1194], ["W", 0.3665, 0.5014, 0.0579], ["Se", 0.0372, 0.1702, 0.9923], ["Se", 0.033, 0.1686, 0.1194], ["W", 0.5326, 0.8333, 0.0566], ["Se", 0.2026, 0.5034, 0.9933], ["Se", 0.1983, 0.5007, 0.1207], ["W", 0.5345, 0.3364, 0.0582], ["Se", 0.2047, 0.0047, 0.9956], ["Se", 0.2006, 0.0024, 0.1201], ["W", 0.7018, 0.6705, 0.0568], ["Se", 0.3691, 0.3375, 0.9941], ["Se", 0.3672, 0.3355, 0.1216], ["W", 0.8701, 0.0019, 0.0551], ["Se", 0.5313, 0.666, 0.9944], ["Se", 0.5351, 0.6693, 0.1208], ["W", 0.7014, 0.171, 0.0559], ["Se", 0.366, 0.8335, 0.9948], ["Se", 0.3689, 0.8355, 0.1213], ["W", 0.8692, 0.5034, 0.0565], ["Se", 0.5347, 0.1728, 0.9944], ["Se", 0.5385, 0.1705, 0.1213], ["W", 0.034, 0.8354, 0.056], ["Se", 0.7007, 0.5028, 0.9941], ["Se", 0.7032, 0.5047, 0.1202], ["W", 0.0345, 0.3357, 0.0558], ["Se", 0.6996, 0.001, 0.9926], ["Se", 0.7029, 0.0032, 0.1166], ["Mg", 0.7021, 0.48, 0.8118], ["Mg", 0.4442, 0.6646, 0.4258], ["Mg", 0.1457, 0.3169, 0.7487], ["O", 0.82, 0.6901, 0.673], ["O", 0.2737, 0.5039, 0.4589], ["N", 0.6998, 0.1257, 0.237], ["N", 0.6593, 0.7456, 0.8765], ["Mg", 0.8854, 0.1295, 0.2688], ["Mg", 0.7836, 0.9411, 0.6005], ["O", 0.4543, 0.3724, 0.3176], ["O", 0.3834, 0.5943, 0.5665], ["O", 0.7347, 0.3605, 0.2997], ["O", 0.3116, 0.4535, 0.8727], ["Mg", 0.8641, 0.3265, 0.8761], ["Mg", 0.4038, 0.4505, 0.4855], ["O", 0.0278, 0.6276, 0.7496], ["O", 0.024, 0.8223, 0.257], ["Mg", 0.859, 0.8264, 0.8471], ["Mg", 0.6956, 0.4708, 0.6661], ["O", 0.9295, 0.126, 0.4509], ["N", 0.4985, 0.8869, 0.8103], ["O", 0.0003, 0.6087, 0.323], ["Mg", 0.4398, 0.5027, 0.7324], ["Mg", 0.0199, 0.166, 0.6217], ["Mg", 0.862, 0.6322, 0.7361], ["Mg", 0.0637, 0.67, 0.2482], ["O", 0.2701, 0.2582, 0.4869], ["Mg", 0.6047, 0.4216, 0.448], ["O", 0.5313, 0.4896, 0.6563], ["O", 0.9531, 0.7771, 0.3865], ["Mg", 0.1661, 0.3674, 0.2917], ["Mg", 0.6664, 0.9261, 0.8525], ["O", 0.5329, 0.5084, 0.7953], ["N", 0.7279, 0.4212, 0.7355], ["Mg", 0.1161, 0.1741, 0.4424], ["O", 0.7584, 0.5061, 0.4007], ["N", 0.3277, 0.6127, 0.3463], ["Mg", 0.6894, 0.383, 0.5522], ["Mg", 0.1267, 0.0244, 0.8124], ["Mg", 0.2315, 0.4737, 0.6091], ["Mg", 0.2015, 0.7185, 0.6104], ["Mg", 0.9822, 0.8928, 0.6708], ["Mg", 0.3654, 0.304, 0.6562], ["Mg", 0.9099, 0.671, 0.609], ["N", 0.5174, 0.5321, 0.4131], ["O", 0.566, 0.3961, 0.8711], ["Mg", 0.5867, 0.1877, 0.2813], ["Mg", 0.9812, 0.8108, 0.4622], ["O", 0.8291, 0.9422, 0.2311], ["Mg", 0.1657, 0.2678, 0.864], ["Mg", 0.4435, 0.8417, 0.3536], ["O", 0.1123, 0.5685, 0.558], ["O", 0.8006, 0.8202, 0.4604], ["N", 0.0998, 0.825, 0.6334], ["O", 0.6589, 0.7426, 0.5914], ["O", 0.8922, 0.2413, 0.616], ["Mg", 0.9101, 0.4084, 0.3317], ["Mg", 0.6739, 0.9497, 0.2133], ["N", 0.0569, 0.8662, 0.8648], ["Mg", 0.0185, 0.6687, 0.8294], ["Mg", 0.7649, 0.1866, 0.5557], ["N", 0.4406, 0.1365, 0.784], ["Mg", 0.5031, 0.5417, 0.8672], ["O", 0.4147, 0.7736, 0.4851], ["O", 0.4601, 0.2423, 0.4208], ["Mg", 0.2507, 0.0157, 0.8942], ["Mg", 0.8664, 0.2747, 0.4476], ["N", 0.2655, 0.7783, 0.2656], ["Mg", 0.9579, 0.593, 0.4017], ["Mg", 0.6563, 0.9304, 0.7487], ["O", 0.5977, 0.1902, 0.5738], ["Mg", 0.0711, 0.9034, 0.5609], ["O", 0.987, 0.4233, 0.3988], ["O", 0.98, 0.3334, 0.2803], ["N", 0.8528, 0.0191, 0.336], ["N", 0.9266, 0.7228, 0.5343], ["Mg", 0.2077, 0.1865, 0.5537], ["Mg", 0.6546, 0.7016, 0.6656], ["Mg", 0.6528, 0.4519, 0.335], ["O", 0.2491, 0.5159, 0.7659], ["Mg", 0.5917, 0.2255, 0.7324], ["Mg", 0.4176, 0.2874, 0.8185], ["O", 0.0254, 0.3218, 0.8613], ["O", 0.7362, 0.141, 0.8554], ["Mg", 0.909, 0.7226, 0.3167], ["O", 0.3068, 0.7897, 0.7209], ["Mg", 0.1939, 0.686, 0.3364], ["O", 0.1403, 0.543, 0.6523], ["O", 0.0861, 0.6939, 0.4568], ["Mg", 0.2825, 0.8215, 0.4535], ["Mg", 0.4596, 0.9464, 0.2579], ["N", 0.4114, 0.9978, 0.8988], ["O", 0.69, 0.1389, 0.421], ["Mg", 0.2964, 0.1233, 0.7304], ["O", 0.9438, 0.2814, 0.7442], ["Mg", 0.2633, 0.6015, 0.514], ["Mg", 0.5129, 0.8028, 0.5579], ["N", 0.397, 0.0973, 0.2481], ["Mg", 0.0062, 0.9716, 0.2335], ["N", 0.5436, 0.7254, 0.7209], ["Mg", 0.464, 0.8364, 0.6727], ["N", 0.8012, 0.9407, 0.7973], ["Mg", 0.3616, 0.6699, 0.2663], ["Mg", 0.1854, 0.5022, 0.8435], ["Mg", 0.7268, 0.8417, 0.295], ["Mg", 0.3224, 0.1181, 0.4742], ["O", 0.8388, 0.363, 0.5118], ["Mg", 0.9774, 0.5749, 0.5135], ["Mg", 0.3179, 0.2047, 0.2831], ["O", 0.5276, 0.037, 0.332], ["Mg", 0.1518, 0.9198, 0.3841], ["Mg", 0.2232, 0.9328, 0.2767], ["Mg", 0.5447, 0.0893, 0.8404], ["Mg", 0.5112, 0.1118, 0.4035], ["Mg", 0.1419, 0.8111, 0.7141], ["Mg", 0.9668, 0.4372, 0.6105], ["O", 0.0747, 0.1647, 0.7963], ["Mg", 0.4446, 0.0256, 0.5438], ["O", 0.9953, 0.0331, 0.5624], ["O", 0.595, 0.8678, 0.3987], ["Mg", 0.4325, 0.9666, 0.7551], ["O", 0.8178, 0.6785, 0.7998], ["Mg", 0.6992, 0.0568, 0.3572], ["N", 0.6102, 0.0534, 0.7037], ["Mg", 0.8245, 0.1587, 0.6859], ["O", 0.1339, 0.002, 0.4463], ["Mg", 0.8148, 0.9541, 0.4087], ["Mg", 0.1615, 0.5867, 0.7217], ["Mg", 0.3954, 0.7115, 0.7708], ["O", 0.4059, 0.1483, 0.6663], ["Mg", 0.0619, 0.1059, 0.335], ["Mg", 0.6637, 0.7114, 0.7856], ["N", 0.5869, 0.4794, 0.523], ["Mg", 0.3511, 0.821, 0.8634], ["Mg", 0.8312, 0.3307, 0.238], ["O", 0.2796, 0.8477, 0.3804], ["Mg", 0.73, 0.6696, 0.4024], ["N", 0.8855, 0.009, 0.6706], ["O", 0.1769, 0.2807, 0.3728], ["O", 0.5496, 0.8241, 0.2655], ["O", 0.8672, 0.4678, 0.8362], ["O", 0.2581, 0.1659, 0.8612], ["O", 0.1841, 0.667, 0.8497], ["Mg", 0.9526, 0.0157, 0.7451], ["Mg", 0.5452, 0.0946, 0.6379], ["Mg", 0.9016, 0.1627, 0.8126], ["Mg", 0.3747, 0.3307, 0.3868], ["Mg", 0.5164, 0.539, 0.5841], ["N", 0.1212, 0.1744, 0.2583], ["Mg", 0.8652, 0.9975, 0.506], ["Mg", 0.5884, 0.9629, 0.4664], ["N", 0.1018, 0.9564, 0.738], ["N", 0.2187, 0.2954, 0.6135], ["O", 0.3102, 0.3052, 0.7284], ["O", 0.2711, 0.0474, 0.5525], ["O", 0.7062, 0.6648, 0.3217], ["Mg", 0.2842, 0.9899, 0.6237], ["Mg", 0.4844, 0.5599, 0.3359], ["N", 0.4047, 0.8904, 0.6059], ["O", 0.3151, 0.4894, 0.2461], ["Mg", 0.1752, 0.4518, 0.3974], ["Mg", 0.7366, 0.6863, 0.5227], ["O", 0.9163, 0.5167, 0.2127], ["O", 0.8148, 0.4745, 0.6116], ["O", 0.4241, 0.0119, 0.47], ["Mg", 0.8902, 0.417, 0.7643], ["O", 0.1946, 0.0434, 0.3286], ["N", 0.6946, 0.9859, 0.5365], ["H", 0.1245, 0.2233, 0.2254], ["H", 0.338, 0.4569, 0.2164], ["H", 0.4057, 0.117, 0.2102], ["H", 0.8509, 0.541, 0.2018], ["H", 0.47, 0.0085, 0.9291], ["H", 0.6628, 0.7317, 0.9145], ["H", 0.5714, 0.3507, 0.9009], ["H", 0.034, 0.8348, 0.9018]]}, "definitions": "The barrier for holes is the channel's valence edge less the insulator's, and that for electrons is the insulator's conduction edge less the channel's. By our own rule, the glass's valence edge passes over one filled level for every 20 anions, which in oxides usually puts it 0.2 to 0.7 eV under the highest, and with nitrogen can put it further. Its conduction edge passes over up to as many empty levels that are spread over fewer than ten atoms.", "run_times": ["r²SCAN and HSE06 on the channel in our DFT code, 2 runs (3 to 12 atoms): 24 to 45 s each on 16 vCPUs (AMD EPYC, Intel Xeon).", "melt, quench and vibrations of the glass with PET-MAD, 6 runs (140 atoms): 3,152 to 3,461 s each on 4 vCPUs (AMD EPYC).", "r²SCAN relaxation of the glass in our DFT code, 6 runs (140 atoms): 93 to 361 s each on 16 vCPUs (AMD EPYC).", "levels of the glass in our DFT code, once with HSE06 and twice with dielectric-dependent PBE0, 6 runs (140 atoms): 344 to 725 s each on 16 vCPUs (AMD EPYC, Intel Xeon).", "melt and quench of the film with PET-MAD, 16 runs (176 atoms): 1,293 to 3,544 s each on 4 vCPUs (AMD EPYC, Intel Xeon).", "relaxation of the sheet on the film with PET-MAD and D3, 16 runs (212 atoms): 464 to 1,231 s each on 4 vCPUs (AMD EPYC, Intel Xeon).", "r²SCAN+rVV10 relaxation of the stack in our DFT code, 16 runs (212 atoms): 99 to 237 s each on 16 vCPUs (AMD EPYC, Intel Xeon)."]}